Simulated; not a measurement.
{"formula": "YMgGa2", "space_group": "P4/mmm", "property": "orbital make-up of the electronic states", "method": {"name": "r²SCAN, with Löwdin's projections of the states", "program": "our DFT code", "known_error": "In our tests on 61 crystals, our DFT code and VASP agreed within 0.05 eV on a centre and 1 point on a share nine times in ten, but another choice of orbitals often changes a share by 10 to 60% of itself, and typically moves a centre by 0.1 eV, or by 0.3 for an early metal's d and 0.7 for a metal's p."}, "notes": ["Our DFT code projects the states on free atoms' orbitals, made orthogonal by Löwdin's method, and our own script averages over energy, so counts and shares are approximate.", "A shell's centre is the mean energy of the middle 80% of its filled states, over all its element's atoms, and its marks are the means around their 10% and 90% points. Its count includes its share of the bonds, so a formally empty shell has one too.", "Energies are from the Fermi level, and states are counted down to −17 eV. A shell may have gaps between its marks, so its centre is a mean and needn't be a level. Weight in a distant band can pull a mark far out, and the centre too.", "Densities of states are of both spins, and are converged to about 5%, except beside narrow peaks and in dips. Those at the Fermi level are averaged over about 0.1 eV, so beside a steep edge they take in its tail.", "The rest of the states lies in shells that aren't named, such as most elements' outer s, or in no orbital, as between the atoms. Most metals' empty p shells aren't projected on, so their neighbours' counts and shares take in part of that weight.", "The d shell of Y is wide enough to take in part of the neighbours' states, so its weight in the filled states and at the Fermi level can be too high."], "structure": {"cell": {"a": 4.408, "c": 4.17}, "sites": [["Y", "1a", 0, 0, 0], ["Mg", "1c", 0.5, 0.5, 0], ["Ga", "2e", 0, 0.5, 0.5]], "relaxed_in": "r²SCAN", "starting_structure": "a calculated one from the Alexandria database"}, "values": {"filled_shells": {"Y 4d": {"electrons_per_atom": 2.5, "centre_eV": -2.07, "lower_mark_eV": -6.0, "upper_mark_eV": -0.4}, "Ga 4s": {"electrons_per_atom": 1.2, "centre_eV": -6.13, "lower_mark_eV": -8.2, "upper_mark_eV": -2.9}, "Ga 4p": {"electrons_per_atom": 2.4, "centre_eV": -2.37, "lower_mark_eV": -6.3, "upper_mark_eV": -0.6}}, "states_at_the_fermi_level_per_eV_per_atom": 0.28, "mean_states_per_eV_per_atom_in_ranges_from_the_fermi_level": {"−1.5 to 0 eV": 0.52, "−0.3 to 0 eV": 0.29, "0 to 0.3 eV": 0.28, "0 to 1.5 eV": 0.35}, "shares_at_the_fermi_level_percent": {"Y 4d": 44, "Ga 4p": 42, "Ga 4s": 5, "the rest": 8}, "states_at_the_fermi_level_per_eV_per_atom_of_its_element": {"Y 4d": 0.49, "Ga 4s": 0.029, "Ga 4p": 0.23}}, "ground_state": {"method": "r²SCAN", "program": "our DFT code", "energy_above_hull_meV_per_atom": 80, "magnetic_order": "none"}, "notes_on_the_results": {"notes": ["Within 1.5 eV of the Fermi level the density of states, per eV and atom and averaged over about 0.1 eV, is highest (0.73) at the lower end of that range. Within 1.5 eV of the Fermi level it is lowest (0.27) at +0.05 eV."]}, "run_times": {"this_property": ["Our DFT code, r²SCAN single point with density of states (4 atoms, 576 k-points, 3,600-point k-mesh for the density of states): 20 s on 4 vCPUs (AMD EPYC)."]}}